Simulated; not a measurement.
{"formula": "Ni2Pd", "space_group": "Immm", "property": "band gap", "method": {"name": "HSE06, without phonons or spin–orbit coupling", "program": "dft", "known_error": "In our tests HSE06 closed several narrow gaps, of up to 0.3 eV, and an optical one of 0.75 eV. A zero can also be false where the real crystal has a lower symmetry."}, "notes": ["The remaining notes are on the crystal's structure and ground state.", "r²SCAN can give a metal moments that are too large, or that the real one lacks, and can choose the wrong order."], "caution": "The crystal's structure or ground state is in some doubt; see the notes after the results.", "values": {"band_gap_eV": 0.0}, "structure": {"cell": {"a": 2.626, "b": 3.529, "c": 7.862}, "sites": [["Ni", "4i", 0, 0, 0.3257], ["Pd", "2a", 0, 0, 0]], "relaxed_in": "r²SCAN", "starting_structure": "a calculated one from the Alexandria database"}, "ground_state": {"method": "r²SCAN", "program": "dft", "energy_above_hull_meV_per_atom": 55, "band_gap_eV": 0.0, "magnetic_order": "ferromagnetic"}, "notes_on_the_results": {"notes": ["Neither spin has a gap at the Fermi level in HSE06.", "The remaining notes are on the crystal's structure and ground state.", "Another structure of this formula, one from Alexandria in space group I4/mmm, lies 9 meV per atom below the crystal."]}, "run_times": {"this_property": ["HSE06 single point with band energies (3 atoms, 384 k-points, bands at 7 k-points, spin-polarised): 2.9 min on 16 vCPUs (AMD EPYC).", "HSE06 single point (3 atoms, 384 k-points, spin-polarised): 3.1 min on 16 vCPUs (AMD EPYC).", "Together these used 95 vCPU-minutes."]}}